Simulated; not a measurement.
{"formula": "C19H16BrNO", "space_group": "P2_1", "property": "relaxed structure and formation energy", "method": {"name": "r²SCAN+rVV10", "program": "dft", "known_error": "On molecular and organic crystals with hydrogen in our tests, none with a Hubbard U, it put 14 formation energies 0.1 eV per atom below their measured enthalpies, and made volumes 5% too small, on average. Its competing phases and elements may have used any of our builds. Put on one zero, their energies agreed within 0.13 meV per atom in nine of ten, but about one magnetic run in fifty ended in another state."}, "notes": ["The hull is built from a list of measured and predicted phases of these elements, in the same method. Most of those were relaxed by a learned potential and then loosely by DFT, which in a few left the potential's cell as it was.", "The formation energy leaves out zero-point energy, which matters with so much hydrogen, and in our tests those of compounds rich in N–H bonds lay 0.06 to 0.19 eV per atom below their measured enthalpies.", "The cohesive energy is relative to free atoms, and not to free molecules.", "An organic compound can lie far above the hull and still keep, since its bonds change only over high barriers.", "The groups are judged by their atoms' distances, and leave out bonds to metals.", "A label such as C1 counts that element's sites, in the structure's order.", "The formation energy is relative to graphite, H₂ molecules, O₂ molecules, N₂ molecules and solid Br₂.", "Our list of phases has no other structure of this formula, so none was compared.", "In a crystal of molecules, the gap in r²SCAN+rVV10 was typically 35 to 45% narrower than by G₀W₀ in our tests."], "values": {"formation_energy_eV_per_atom": -0.046, "energy_above_hull_meV_per_atom": 218, "cohesive_energy_eV_per_atom": 5.12, "band_gap_eV": 2.06, "gap_is_direct": false, "least_direct_gap_eV": 2.09, "density_g_per_cm3": 1.6, "volume_Å3_per_atom": 9.65, "magnetic_order": "none", "covalent_groups_of_non_metals_per_formula_unit": {"C19H16BrNO": 1}, "dimensions_of_bonding": 0, "is_polar": true, "nearest_neighbours_Å": {"H–N": 1.02, "C–H": 1.08, "C–O": 1.23, "C–N": 1.37, "C–C": 1.38, "C–Br": 1.9}, "neighbours": {"C1, C3, C4, C5, C6, C7, C8, C11, C15, C16 and C19": "1 H at 1.08 to 1.09 Å and 2 C at 1.38 to 1.42 Å (C–C–C 107 to 121°)", "C2": "1 H at 1.08 Å, 1 N at 1.37 Å and 1 C at 1.38 Å (N–C–C 108°)", "C9 and C14": "3 C at 1.40 to 1.52 Å", "C10": "1 N at 1.37 Å and 2 C at 1.38 and 1.50 Å", "C12": "2 H at 1.09 and 1.10 Å (105° apart) and 2 C at 1.51 and 1.53 Å (C–C–C 116°)", "C13": "1 H at 1.09 Å and 3 C (1 at 1.50, 1 at 1.52 and 1 at 1.53 Å)", "C17": "2 C at 1.38 and 1.39 Å (122° apart) and 1 Br at 1.90 Å", "C18": "1 O at 1.23 Å and 2 C at 1.49 and 1.51 Å", "H1, H2, H3, H4, H5, H7, H8, H9, H10, H11, H12, H13, H14, H15 and H16": "1 C at 1.08 to 1.10 Å", "H6": "1 N at 1.02 Å, facing 1 O at 2.02 Å (N–H···O 165°)", "O": "1 C at 1.23 Å", "N": "1 H at 1.02 Å and 2 C at 1.37 Å (C–N–C 110°)", "Br": "1 C at 1.90 Å"}, "lowest_mixture_of_other_formulas": [{"formula": "C", "share_of_atoms": 0.434}, {"formula": "CH4", "space_group": "I-43m", "share_of_atoms": 0.329, "formation_energy_eV_per_atom": -0.258, "structure_is_from": "the Materials Project"}, {"formula": "NH4Br", "space_group": "P-43m", "share_of_atoms": 0.158, "formation_energy_eV_per_atom": -0.6, "structure_is_from": "the Materials Project"}, {"formula": "H2O", "space_group": "R-3", "share_of_atoms": 0.079, "formation_energy_eV_per_atom": -1.067, "structure_is_from": "the Materials Project"}], "energy_above_that_mixture_meV_per_atom": 218}, "structure": {"cell": {"a": 5.467, "b": 16.219, "c": 8.433, "beta": 101.08}, "sites": [["C", "2a", 0.0164, 0.0022, 0.3245], ["C", "2a", 0.0235, 0.2976, 0.0953], ["C", "2a", 0.0224, 0.9536, 0.5956], ["C", "2a", 0.0874, 0.5, 0.5374], ["C", "2a", 0.0573, 0.2193, 0.7048], ["C", "2a", 0.1361, 0.1586, 0.8192], ["C", "2a", 0.2016, 0.7568, 0.9345], ["C", "2a", 0.1793, 0.2301, 0.5762], ["C", "2a", 0.2302, 0.9568, 0.316], ["C", "2a", 0.2507, 0.8791, 0.0646], ["C", "2a", 0.2381, 0.909, 0.5898], ["C", "2a", 0.282, 0.0324, 0.0625], ["C", "2a", 0.3403, 0.9539, 0.1632], ["C", "2a", 0.3435, 0.1098, 0.81], ["C", "2a", 0.3391, 0.9102, 0.4505], ["C", "2a", 0.3752, 0.8083, 0.0359], ["C", "2a", 0.3826, 0.1801, 0.5669], ["C", "2a", 0.4346, 0.0458, 0.9336], ["C", "2a", 0.4697, 0.1212, 0.6823], ["H", "2a", 0.0594, 0.4522, 0.297], ["H", "2a", 0.1007, 0.7579, 0.2847], ["H", "2a", 0.0737, 0.5392, 0.7773], ["H", "2a", 0.0352, 0.1512, 0.9164], ["H", "2a", 0.0848, 0.0344, 0.0061], ["H", "2a", 0.1296, 0.4133, 0.0155], ["H", "2a", 0.1152, 0.2761, 0.4843], ["H", "2a", 0.2353, 0.696, 0.8909], ["H", "2a", 0.2026, 0.2803, 0.1648], ["H", "2a", 0.2561, 0.5346, 0.5354], ["H", "2a", 0.3128, 0.0868, 0.1415], ["H", "2a", 0.3257, 0.873, 0.6936], ["H", "2a", 0.3696, 0.5833, 0.324], ["H", "2a", 0.5055, 0.8745, 0.4453], ["H", "2a", 0.4309, 0.2956, 0.9164], ["H", "2a", 0.5424, 0.9475, 0.1995], ["O", "2a", 0.3712, 0.5082, 0.0677], ["N", "2a", -0.0081, 0.3713, 0.0152], ["Br", "2a", 0.4559, 0.695, 0.6119]], "relaxed_in": "r²SCAN+rVV10", "before_relaxation": {"source": "a measured one from the Crystallography Open Database", "space_group": "P2_1", "cell": {"a": 5.598, "b": 16.633, "c": 8.691, "beta": 101.74}, "sites": [["C", "2a", 0.0227, 0, 0.3161], ["C", "2a", 0.0481, 0.3082, 0.111], ["C", "2a", 0.0522, 0.9502, 0.5786], ["C", "2a", 0.0645, 0.4968, 0.5447], ["C", "2a", 0.0726, 0.2233, 0.7116], ["C", "2a", 0.1473, 0.1644, 0.824], ["C", "2a", 0.1655, 0.7686, 0.9122], ["C", "2a", 0.1881, 0.2302, 0.5857], ["C", "2a", 0.225, 0.9556, 0.2985], ["C", "2a", 0.2261, 0.8847, 0.0458], ["C", "2a", 0.2525, 0.9065, 0.5627], ["C", "2a", 0.269, 0.0346, 0.0556], ["C", "2a", 0.3213, 0.9551, 0.1464], ["C", "2a", 0.3351, 0.1125, 0.8124], ["C", "2a", 0.3383, 0.9088, 0.4241], ["C", "2a", 0.3399, 0.8159, 0.0117], ["C", "2a", 0.3737, 0.1786, 0.575], ["C", "2a", 0.4211, 0.0487, 0.9325], ["C", "2a", 0.4527, 0.12, 0.6863], ["H", "2a", 0.0047, 0.4484, 0.3281], ["H", "2a", 0.0541, 0.7579, 0.2793], ["H", "2a", 0.0561, 0.5323, 0.7661], ["H", "2a", 0.0695, 0.1598, 0.9085], ["H", "2a", 0.098, 0.0357, 0.0046], ["H", "2a", 0.1232, 0.4139, 0.0262], ["H", "2a", 0.14, 0.2694, 0.5095], ["H", "2a", 0.193, 0.7189, 0.8701], ["H", "2a", 0.1949, 0.2906, 0.172], ["H", "2a", 0.2019, 0.5262, 0.5352], ["H", "2a", 0.297, 0.0786, 0.1303], ["H", "2a", 0.332, 0.8748, 0.6458], ["H", "2a", 0.4183, 0.5863, 0.3227], ["H", "2a", 0.4743, 0.8785, 0.4152], ["H", "2a", 0.4968, 0.3029, 0.9522], ["H", "2a", 0.499, 0.9493, 0.1755], ["O", "2a", 0.3928, 0.5115, 0.0683], ["N", "2a", 0.0123, 0.3785, 0.0296], ["Br", "2a", 0.472, 0.6878, 0.5999]]}}, "measured": ["Measured at 291 K: a = 5.598 Å, b = 16.633 Å, c = 8.691 Å and β = 101.74° (Hua et al., The Journal of organic chemistry, 2014; COD 4030210). The relaxed volume is 7.4% smaller. In the measured cell, the relaxed fractional coordinates put every atom but H within 0.30 Å of its measured place, and every H within 0.46 Å. A measured place of H is often rough, above all where it was found with X-rays, which hardly see H and put it too near the atom that it is bonded to."], "notes_on_the_results": {"notes": ["DFT reaches this structure both by itself and after a learned potential has taken the relaxation's first steps. No distortion of lower symmetry was looked for, except any that an order of spins or orbitals brings, so the crystal may be unstable against one.", "Its volume ends 7% smaller than in the measured structure from which it began. The calculation leaves out thermal and zero-point expansion.", "The strongest bonds, judged by their lengths, form separate C₁₉H₁₆ONBr groups, and the shortest contact between those is H–O at 2.02 Å. Between atoms other than H it is O–N at 3.01 Å.", "No moments survive from a start with parallel spins.", "The band gap is indirect, from the zone-boundary point k = (0.5, 0, −0.5) to the zone-boundary point k = (0.5, 0, 0). The least direct gap lies at the zone-boundary point k = (0.5, 0, −0.5). Here k is in the reciprocal axes of the conventional cell."]}, "run_times": {"relaxation_and_ground_state": ["The learned potential PET-MAD, first guess at the structure, which DFT may not use (76 atoms): 65 s on 4 vCPUs (AMD EPYC).", "r²SCAN+rVV10 single point, 2 runs (76 atoms, 12 k-points, spin-polarised): 29 to 30 s each on 16 vCPUs (Intel Xeon).", "r²SCAN+rVV10 relaxation, 4 runs (76 atoms): from 22 s (10 k-points, 7 steps) to 60 s (56 k-points, 2 steps) on 16 vCPUs, summing to 2.4 min.", "r²SCAN+rVV10 single point with band energies, 2 runs (76 atoms, 18 k-points): 24 s (bands at 26 k-points) and 50 s (bands at 50 k-points) on 16 vCPUs.", "Together these used 78 vCPU-minutes."]}}